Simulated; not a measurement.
{"formula": "Sc6Ni5Sn", "space_group": "Cmmm", "property": "plasma frequency and Fermi velocity", "method": {"name": "r²SCAN", "program": "The DFT code and BoltzTraP2 26.3.1", "known_error": "In our tests on 28 metals, its plasma frequencies missed the measured ones by 13% in the median and were mostly too high, most of all in the magnets Fe and FeSn, at 1.7 and 2.6 times the measured."}, "notes": ["BoltzTraP2 interpolated the bands from 3210 irreducible k-points. The sums over the Fermi surface are at 300 K, without spin–orbit coupling. The plasma frequency is Drude's, unscreened. All electrons are taken to have one mean free path λ, which isn't calculated. Correlations that make electrons heavier are left out."], "structure": {"cell": {"a": 4.558, "b": 13.664, "c": 6.46}, "sites": [["Sc", "4k", 0, 0, 0.2289], ["Sc", "8n", 0, 0.3248, 0.2422], ["Ni", "2b", 0.5, 0, 0], ["Ni", "4i", 0, 0.1641, 0], ["Ni", "4j", 0, 0.1579, 0.5], ["Sn", "2c", 0.5, 0, 0.5]], "relaxed_in": "r²SCAN", "starting_structure": "a calculated one from the Alexandria database"}, "values": {"plasma_frequency_eV": 4.27, "rms_fermi_velocity_1e5_m_per_s": 4.12, "resistivity_times_mean_free_path_1e-16_ohm_m2": 11.8, "lowest_plasma_frequency_eV": 3.99, "highest_plasma_frequency_eV": 4.74, "resistivity_times_mean_free_path_along_best_axis_1e-16_ohm_m2": 10.1, "resistivity_times_mean_free_path_along_worst_axis_1e-16_ohm_m2": 13.2}, "ground_state": {"method": "r²SCAN", "program": "dft", "energy_above_hull_meV_per_atom": 79, "magnetic_order": "none"}, "notes_on_the_results": {"notes": ["The plasma frequency is 4.74 eV along c, 4.02 along a and 3.99 along b, with a root mean square of 4.27. On their own k-mesh, these sums have 0.69 states per eV and atom at the Fermi level.", "The resistivity times λ is 10.1 × 10⁻¹⁶ Ω m² along c, 12.7 along a and 13.2 along b, with a harmonic mean of 11.8."]}, "run_times": {"this_property": ["r²SCAN single point with band energies, 13 runs (12 atoms, 216 k-points): from 10 s (bands at 80 k-points) to 45 s (bands at 320 k-points) on 16 vCPUs, summing to 6.2 min.", "BoltzTraP2, band interpolation and Boltzmann transport, 4 runs (12 atoms): from 3 s (8 bands, 80 irreducible k-points) to 9 s (9 bands, 1,197 irreducible k-points) on 4 vCPUs (Intel Xeon), summing to 22 s.", "BoltzTraP2, band interpolation and Boltzmann transport (12 atoms, 9 bands, 3,210 irreducible k-points): 34 s on 32 vCPUs (Intel Xeon).", "Together these used 2.0 vCPU-hours."]}}